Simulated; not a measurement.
{"formula": "Ag2CdSnSeS3", "space_group": "Cm", "property": "spin–orbit splittings at the band edges", "method": {"name": "r²SCAN with spin–orbit coupling", "program": "dft", "known_error": "In our tests on 11 semiconductors with no atom heavier than tellurium, r²SCAN's split-off energies were typically 5% under the measured ones (in Carrier and Wei, arXiv:cond-mat/0403409), while its gaps are usually too narrow, and its spin splittings have had only one test against measurement (Sakano et al., arXiv:1205.3005)."}, "notes": ["The bands, and so the gap, were made self-consistent with spin–orbit coupling, with no atom moved.", "Coordinates of k are in the reciprocal axes of the conventional cell.", "The remaining notes are on the crystal's structure and ground state.", "r²SCAN+rVV10 puts Cu's and Ag's filled d levels too high, so such a compound's gap is typically 0.6 to 1.1 eV too narrow, and can close."], "caution": "Some of these results are doubtful; see the notes after them.", "values": {"r²SCAN_gap_without_the_coupling_eV": 0.52, "r²SCAN_gap_with_the_coupling_eV": 0.52, "valence_top_at": "near k = (0.01, 0, 0)", "conduction_bottom_at": "near k = (0.01, 0, 0)", "valence_spin_splitting_meV": 3, "valence_spin_splitting_coefficient_α_eV_Å": 0.11, "conduction_spin_splitting_meV": 3, "conduction_spin_splitting_coefficient_α_eV_Å": 0.33}, "structure": {"cell": {"a": 8.213, "b": 8.09, "c": 7.253, "beta": 124.15}, "sites": [["Ag", "4b", 0, 0.2294, 0], ["Cd", "2a", 0.4847, 0, 0.4809], ["Sn", "2a", 0.9853, 0, 0.4857], ["Se", "2a", 0.3577, 0, 0.7452], ["S", "2a", 0.8602, 0, 0.718], ["S", "4b", 0.3681, 0.2611, 0.2418]], "relaxed_in": "r²SCAN+rVV10", "starting_structure": "a calculated one from the Open Quantum Materials Database"}, "ground_state": {"method": "r²SCAN+rVV10", "program": "dft", "energy_above_hull_meV_per_atom": 23, "magnetic_order": "none"}, "notes_on_the_results": {"notes": ["r²SCAN's gap with the coupling, 0.52 eV, is well under HSE06's with spin–orbit coupling, 1.12, which can make the spin splittings many times too large.", "Without the coupling, neither edge is a threefold level that lies clear of the other bands, so no split-off energy is given.", "Spins at the valence edge: the band's two branches lie 2.6 meV apart. The edge lies 0.032 Å⁻¹ from Γ, where time reversal makes them meet, and under 1 meV higher than the band there. Near Γ they part by 2αk, with a linear coefficient α of 0.11 eV Å along [0 1 0] and next to nothing across it. The spins mix Rashba's pattern with Dresselhaus's. Their component along any one axis makes up at most 86% of their squared length, with each direction of k weighted by its splitting squared.", "Spins at the conduction edge: the band's two branches lie 2.6 meV apart. The edge lies 0.004 Å⁻¹ from Γ, where time reversal makes them meet, and under 1 meV lower than the band there. Near Γ they part by 2αk, with a linear coefficient α of 0.33 eV Å along [3 0 −1], 0.12 along [0 1 0], and next to nothing at right angles to both. The spins mix Rashba's pattern with Dresselhaus's. Their component along any one axis makes up at most 88% of their squared length, with each direction of k weighted by its splitting squared."]}, "run_times": {"this_property": ["r²SCAN single point, 2 runs (8 atoms): 6 s (60 k-points) and 13 s (180 k-points) on 4 vCPUs (AMD EPYC).", "r²SCAN single point with band energies (8 atoms, 128 k-points, bands at 172 k-points): 13 s on 16 vCPUs (AMD EPYC).", "r²SCAN single point with band energies (8 atoms, 128 k-points, bands at 5 k-points): 10 s on 4 vCPUs (AMD EPYC).", "r²SCAN+SOC single point with band energies (8 atoms, 75 k-points, with a search for the band edges): 1.8 min on 16 vCPUs (AMD EPYC).", "Together these used 34 vCPU-minutes."]}}